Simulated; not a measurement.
{"material": "amorphous Hf₅₅Zr₂₆Ti₁₉ oxide", "nominal_atomic_percent": {"Hf": 18.33, "O": 66.67, "Ti": 6.33, "Zr": 8.67}, "how_its_cells_were_made": "The learned potential PET-MAD-S 1.6 cooled 6 melts of about 100 atoms (starting temperature 4200 to 4500 K) at 92 to 300 K/ps, with its pressure corrected to DFT's, to 45% of their starting temperature, and then to 300 K in a few ps. VASP, in r²SCAN+rVV10 without spin, then relaxed each glass's atoms and volume at 0 K. Springs kept the hot anions from pairing. So fast a quench leaves more disorder than a real glass has, and the composition may really crystallise or unmix.", "cell": "Number 1 of 6. One cell's values scatter about the glass's.", "atoms_in_the_cell": {"Hf": 18, "O": 66, "Ti": 6, "Zr": 9}, "structure": {"method": "A learned potential's quench, last relaxed in r²SCAN+rVV10 by our DFT code.", "cubic_cell_side_angstrom": 10.543, "positions_angstrom": {"Hf": [[7.21, 3.55, 7.59], [6.91, 9.4, 4.44], [4.26, 6.91, 1.93], [7.0, 1.68, 10.26], [10.44, 1.29, 9.29], [2.03, 10.0, 7.42], [0.31, 9.84, 3.95], [8.88, 9.84, 1.13], [5.74, 6.55, 7.51], [3.4, 0.27, 3.76], [9.52, 2.41, 1.92], [5.89, 10.31, 8.07], [6.01, 5.93, 4.6], [1.05, 7.04, 2.51], [1.11, 2.61, 5.12], [3.56, 1.68, 10.37], [1.14, 4.04, 0.26], [4.17, 2.18, 6.97]], "O": [[7.31, 6.42, 8.97], [7.24, 0.86, 4.21], [5.12, 9.73, 3.25], [6.07, 1.86, 8.1], [7.89, 2.71, 5.78], [10.2, 5.78, 5.85], [7.57, 3.57, 9.69], [1.8, 5.45, 7.29], [7.52, 2.64, 1.65], [3.52, 0.32, 1.42], [2.94, 3.18, 1.0], [8.95, 1.29, 0.19], [2.11, 4.43, 4.7], [7.14, 10.28, 6.49], [2.55, 5.15, 9.89], [5.37, 3.37, 5.91], [2.25, 1.99, 6.58], [9.19, 7.88, 7.3], [7.99, 8.81, 2.77], [4.83, 5.43, 0.69], [0.06, 8.73, 1.87], [2.0, 9.66, 2.8], [9.76, 4.14, 0.82], [1.67, 5.1, 2.01], [2.31, 1.99, 3.55], [10.29, 3.38, 6.32], [0.15, 5.87, 9.43], [2.01, 0.71, 9.48], [10.0, 3.4, 3.66], [0.54, 7.75, 4.49], [5.06, 8.35, 0.77], [6.09, 7.07, 2.92], [3.6, 2.98, 8.8], [6.09, 8.38, 8.26], [0.68, 2.07, 0.76], [2.09, 8.82, 9.23], [7.59, 10.2, 9.31], [2.11, 10.15, 5.24], [5.56, 4.6, 8.26], [0.6, 3.23, 8.91], [5.17, 0.39, 10.04], [6.95, 0.14, 1.26], [9.74, 6.31, 2.35], [4.11, 6.52, 8.72], [5.32, 2.92, 0.2], [4.36, 6.14, 5.88], [10.4, 9.91, 10.23], [3.97, 0.13, 7.55], [8.91, 4.68, 8.0], [9.08, 9.32, 5.04], [4.63, 5.1, 3.16], [7.0, 4.18, 3.81], [8.21, 6.49, 4.34], [6.28, 7.81, 5.59], [2.17, 7.97, 6.9], [10.41, 1.02, 4.97], [8.75, 1.81, 8.1], [9.79, 0.46, 2.55], [7.09, 5.31, 6.32], [2.9, 7.01, 3.55], [8.47, 7.86, 0.37], [2.36, 7.6, 0.97], [7.45, 5.51, 1.22], [4.71, 1.08, 5.2], [4.96, 2.57, 3.02], [0.12, 0.14, 7.53]], "Ti": [[5.27, 10.0, 1.31], [4.3, 4.63, 9.61], [9.41, 7.43, 5.55], [8.1, 6.98, 2.21], [0.16, 4.59, 7.69], [6.11, 2.28, 4.5]], "Zr": [[8.88, 0.84, 6.31], [1.65, 9.58, 0.61], [2.1, 6.84, 8.84], [8.66, 5.25, 10.03], [6.11, 4.04, 1.8], [8.09, 8.27, 8.93], [2.4, 6.45, 5.53], [3.06, 3.82, 2.95], [8.86, 4.43, 4.95]]}}, "density": {"method": "The volume that VASP's r²SCAN+rVV10 gave after the learned potential's quench.", "known_error": "It was 4% from the measured density (root mean square) in 45 oxide glasses and dense films.", "g_per_cm3": 7.62}, "thermal_conductivity": {"method": "Calculated by the harmonic theory of Allen and Feldman, in r²SCAN+rVV10 without spin, by our plane-wave PAW DFT code. That relaxed the cell's atoms again at its volume, to 0.003 eV/Å, and found its force constants by perturbation theory, at 500 eV and Γ. They were interpolated to 4×4×4 wavevectors, with the long-ranged forces of the Born charges. A mode's diffusivity sums its couplings to the others by the heat flux, and we gave that sum's delta function a Gaussian's standard deviation of 1.2 meV, which is four spacings of the lower half of the modes. The modes have Bose–Einstein statistics, and the structure is frozen at every temperature. Anharmonicity, the long free paths of sound waves, any electrons' heat and a film's interfaces are left out.", "known_error": "It usually reads low, and it failed its check on films. For about 55 bulk oxide glasses at room temperature, it gave a median 0.8 of the measured value, and 0.65 to 1.1 for eight in ten. About a quarter of those were measured as diffusivities, which we multiplied by our own heat capacities. For 19 oxide and nitride films the median was 0.8 too, but that range was 0.5 to 1.6, and it predicted the changes between one laboratory's films no better than assuming none. In–Zn and In–Ga–Zn oxides read 0.45 to 0.75, and no oxide of Hf or Zr could be checked. Other temperatures are nearly unchecked, and the cold values can be much lower still, as Si₃N₄'s was at 100 K.", "at_300_k_w_per_m_k": 0.95, "along_x_y_and_z_at_300_k_w_per_m_k": [0.938, 0.911, 1.0], "by_temperature_w_per_m_k": {"100 K": 0.435, "150 K": 0.624, "200 K": 0.769, "250 K": 0.874, "300 K": 0.95, "400 K": 1.04, "500 K": 1.1, "600 K": 1.13}}, "dielectric_response": {"method": "Perturbation theory in r²SCAN+rVV10 by our DFT code, on a shifted 2×2×2 mesh, with the ions' part from the harmonic modes at Γ. One soft mode can dominate that part in a cell.", "known_error": "These weren't themselves checked against measurements. In 356 oxide cells both constants were a median 2% above those of a method in VASP, whose static constant erred by about 25% against measured oxides. That one was 1.6 to 1.8 times too high for five of nine films with much La or Zr, and only 0.4 to 0.6 of the four highest measured constants, those of Nb₂O₅, SrTa₂O₆, LaLuO₃ and a bismuth borate.", "electronic_dielectric_constant": 4.81, "static_dielectric_constant": 23.9, "mean_born_charges_e": {"Hf": 5.23, "O": -2.58, "Ti": 4.86, "Zr": 5.24}}, "notes_on_the_results": {"remarks": ["1 of the 6 melts showed Bragg peaks at first, and ended amorphous only when cooled again, faster."]}, "run_times": ["r²SCAN+rVV10 relaxation, perturbation theory with a field and Allen–Feldman sums in our DFT code (99 atoms): 762 s on 16 vCPUs (AMD EPYC)."]}